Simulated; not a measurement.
{"material": "amorphous SiO₂/largely crystalline HfO₂ with an oxide layer of 75% Dy and 25% Sn", "family": "dipole layers between amorphous silica and largely crystalline hafnia", "design": {"dopant": "Dy", "codopant": "Sn", "share": 25}, "added_cations_1e14_per_cm2": {"Dy": 5.44, "Sn": 1.81}, "method": "Learned potentials made this structure. NEP89 quenched the two films, and PET-MAD relaxed them, and then, with every mass set to 25 u, melted the middle of the stack at 5000 K, held it at 3200 K for 4.5 ps, cooled it to 1400 K in 9 ps and then to 100 K, and relaxed it. r²SCAN in our DFT code at 500 eV (PAW, Γ point, dipole correction) then relaxed it for up to 12 steps, towards 0.12 eV/Å. Atoms tagged 0 stayed where the potentials put them, and those tagged 2 moved as one body. The undoped stacks' and crystalline oxides' values were calculated beforehand in our DFT code, with the same PAW files. A threshold shift is the vacuum step of a blank, which is the same stack with a layer of HfO₂, less this stack's. The learned potential is poor for open 4f shells, so it melted Y in place of Dy, and only the DFT relaxation tells the two apart. There Dy is trivalent, with its 4f electrons held in the core, so their levels are left out of the gap.", "check_against_measurements": "This method missed its check: for six elements, differences between mean shifts were 0.32 V off, where 0.25 was allowed and predicting no change gives 0.44. That supports a large change's direction, and not its size. The other quantities are unchecked. Measured with Dy alone, in other stacks: about −0.25 V from a 1 nm cap, of which an unknown share reached the interface (Van Elshocht et al., Journal of Vacuum Science and Technology B 27, 209, 2009). No measured shift was compared for Sn.", "limits": "There is no silicon channel, gate metal or fixed charge, and the layer was put at the interface by hand. The potentials have no explicit long-range electrostatics. PET-MAD's energies favour large dipoles more than r²SCAN's do, so it probably exaggerates differences between layers. The slab's free faces can set its gap. The melt's height is fixed by an assumed volume for each oxide, which the added thickness mostly repeats.", "note": "This is one small glass. Its step scatters from glass to glass by 0.6 to 1.2 V, depending on the layer, so only the mean of many is a prediction. A state's shares are as our DFT code divides it among the atoms, and another division would give other shares.", "caution": "Some of these results are doubtful; see the notes after them.", "zero_of_the_shifts": "The blank only adds HfO₂ to HfO₂, which should shift nothing, yet its vacuum step lies 0.26 ± 0.05 V from that of the stack with no layer, for an unknown cause. So the zero of these shifts is unsure by about that much, and those from the blank were mostly more negative than the measured ones. This layer's mean shift is negative from the blank and positive from the stack with no layer, so the calculation doesn't show which way it moves a threshold.", "threshold_shift_of_all_cells_V": {"mean": -0.245, "standard_error": 0.073, "cells": 123, "mean_from_the_stack_with_no_layer": 0.01}, "r2SCAN": {"vacuum_step_hafnia_less_silica_eV": -0.84, "slab_gap_eV": 4.216, "highest_filled_state_shares": {"Si": 0.0, "O": 0.95, "Hf": 0.01, "Dy": 0.03, "Sn": 0.01}, "lowest_empty_state_shares": {"Si": 0.03, "O": 0.56, "Hf": 0.18, "Dy": 0.1, "Sn": 0.14}, "threshold_shift_V": -0.011, "largest_force_left_eV_per_angstrom": 0.108, "dopants": {"Dy": {"effective_coordination_number": 5.52, "oxygen_bond_angstrom": 2.244, "share_of_its_oxygens_on_Si": 0.22, "share_of_its_oxygens_on_Hf": 0.65}, "Sn": {"effective_coordination_number": 4.8, "oxygen_bond_angstrom": 2.011, "share_of_its_oxygens_on_Si": 0.1, "share_of_its_oxygens_on_Hf": 0.6}}, "Si_O_Si_bridges": 46, "oxygens_on_one_Si": 4, "O_O_bonds": 0}, "structure_from_the_learned_potentials": {"cell_angstrom": [10.5, 10.5, 29.0], "elements": "Si O Si O O O O O O Si O O O O Si Si O Si O Si O O O O Si O Si Si O O Si O O Si Si Si O O O Si O Si O O O Si Si Si Si O O O O O O O O O O O Si Si O O Si O O Si O O O O O O O Hf Hf O O Hf O O O Hf O O Hf O Hf O O Hf O Hf O O Hf Hf O O Hf O O Hf O O O O Hf Hf Hf O O O O O Hf O Hf O O O O O O O O Hf Hf O O O Hf Hf Hf O O O O O O Hf Hf O O Dy Sn O O Dy O O Dy O O O Sn O O Dy O Dy O Dy O", "tags": "000101000011010100011110011110011111011001010010000110010001110111100011112121111121212121212111112212112121222211122122222112111221221212221222111111111111111111111", "positions_angstrom": [[9.522, 5.212, 6.274], [1.116, 10.161, 7.484], [8.882, 2.516, 6.267], [1.618, 10.003, 11.544], [2.77, 6.05, 5.441], [8.267, 3.284, 12.163], [8.828, 3.955, 5.49], [6.67, 3.954, 8.84], [2.35, 8.626, 5.559], [1.227, 9.735, 5.895], [0.376, 7.719, 12.246], [9.893, 5.34, 12.361], [7.623, 1.512, 6.0], [4.605, 8.342, 9.848], [9.323, 7.994, 6.214], [3.229, 4.452, 9.029], [2.025, 3.406, 5.179], [4.542, 7.228, 8.724], [2.175, 1.933, 7.23], [2.874, 0.43, 11.033], [8.301, 1.155, 10.575], [0.604, 1.834, 9.239], [2.87, 1.784, 11.847], [5.944, 7.46, 7.906], [6.15, 8.318, 6.526], [4.264, 10.184, 11.546], [9.611, 6.793, 11.766], [10.256, 8.054, 9.262], [2.828, 0.454, 9.41], [8.635, 5.38, 7.642], [1.447, 2.0, 5.772], [7.359, 9.306, 10.682], [6.059, 2.352, 10.793], [7.224, 8.606, 12.192], [9.771, 3.746, 12.568], [0.416, 3.285, 9.975], [1.71, 0.561, 5.052], [4.174, 3.168, 9.314], [5.682, 8.04, 12.254], [3.375, 7.465, 6.01], [9.518, 6.581, 5.431], [7.396, 1.99, 11.689], [7.717, 8.217, 6.106], [4.117, 5.788, 9.418], [3.365, 7.484, 7.635], [2.111, 4.739, 6.155], [1.561, 8.381, 11.377], [8.258, 4.146, 8.617], [6.875, 0.624, 7.166], [3.033, 4.495, 7.451], [9.944, 7.774, 7.72], [7.433, 9.461, 13.511], [0.341, 2.972, 11.581], [5.924, 9.937, 6.618], [8.842, 2.826, 7.865], [9.739, 9.529, 9.711], [4.935, 7.755, 5.554], [0.576, 4.932, 6.654], [10.242, 9.147, 5.525], [1.303, 8.029, 9.794], [8.304, 10.264, 9.712], [5.706, 2.702, 9.251], [5.98, 1.523, 8.158], [9.525, 6.897, 10.144], [4.421, 8.553, 11.422], [9.476, 4.088, 9.762], [8.2, 7.318, 12.31], [1.67, 0.915, 8.382], [10.326, 1.927, 5.895], [8.086, 10.448, 8.011], [1.753, 4.229, 9.713], [3.023, 7.829, 11.832], [8.124, 3.68, 19.651], [4.626, 9.463, 16.688], [1.397, 4.66, 23.944], [1.457, 5.139, 18.388], [8.402, 6.105, 22.414], [10.462, 9.448, 18.968], [1.518, 9.435, 16.532], [8.542, 10.378, 18.329], [10.048, 1.26, 17.929], [10.112, 6.449, 18.235], [6.645, 2.269, 21.938], [10.018, 7.7, 19.777], [1.39, 2.217, 23.881], [4.888, 6.279, 20.272], [3.145, 3.512, 23.52], [1.402, 6.747, 20.137], [6.647, 3.519, 23.524], [4.594, 4.596, 16.203], [4.9, 9.911, 23.94], [3.29, 7.64, 19.775], [10.144, 7.512, 21.923], [3.109, 2.508, 19.846], [8.348, 1.085, 20.236], [8.113, 8.684, 19.378], [6.58, 2.317, 19.731], [3.257, 2.7, 16.307], [6.65, 10.239, 22.127], [8.402, 9.917, 23.938], [4.882, 4.892, 18.421], [3.15, 4.983, 22.128], [5.177, 8.709, 19.563], [4.734, 10.322, 18.437], [10.146, 10.238, 22.117], [2.79, 9.381, 19.006], [3.144, 2.262, 21.932], [8.452, 6.331, 20.302], [4.9, 0.854, 22.418], [10.15, 8.766, 23.506], [1.397, 0.851, 22.406], [10.138, 2.266, 21.927], [1.601, 4.648, 16.355], [1.492, 1.741, 16.081], [6.14, 3.311, 17.952], [8.398, 2.224, 23.89], [4.9, 6.102, 22.417], [6.612, 0.68, 18.36], [3.151, 8.764, 23.51], [6.66, 7.517, 21.932], [3.153, 7.511, 21.928], [3.152, 10.235, 22.12], [4.894, 4.663, 23.948], [8.408, 9.695, 16.504], [3.252, 1.26, 18.03], [1.399, 7.469, 23.876], [4.885, 3.637, 20.047], [1.363, 0.153, 18.033], [6.66, 7.388, 19.843], [8.409, 7.473, 23.889], [6.649, 4.99, 22.135], [6.66, 6.071, 18.296], [8.398, 0.858, 22.412], [1.399, 6.097, 22.41], [3.118, 9.178, 15.474], [4.892, 2.22, 23.894], [3.057, 3.162, 14.254], [4.905, 7.47, 23.887], [8.399, 4.668, 23.945], [10.148, 4.984, 22.124], [1.558, 3.9, 20.02], [6.655, 8.767, 23.516], [10.145, 3.513, 23.516], [1.4, 9.911, 23.931], [3.144, 7.426, 14.71], [6.581, 3.28, 15.885], [8.511, 5.112, 18.286], [10.142, 0.336, 13.864], [8.21, 1.873, 15.592], [4.55, 1.5, 13.416], [1.486, 1.174, 20.13], [3.144, 3.735, 18.15], [2.983, 5.386, 14.914], [3.242, 6.341, 18.242], [6.754, 1.431, 13.042], [10.279, 3.966, 18.151], [8.458, 0.094, 14.757], [4.92, 1.834, 15.58], [10.335, 3.327, 14.0], [10.091, 3.004, 16.182], [8.331, 4.512, 16.408], [10.13, 2.558, 19.801], [3.064, 0.108, 14.113], [1.328, 1.544, 13.628], [4.8, 1.076, 20.256]]}, "structure_after_r2SCAN": {"cell_angstrom": [10.5, 10.5, 29.0], "elements": "Si O Si O O O O O O Si O O O O Si Si O Si O Si O O O O Si O Si Si O O Si O O Si Si Si O O O Si O Si O O O Si Si Si Si O O O O O O O O O O O Si Si O O Si O O Si O O O O O O O Hf Hf O O Hf O O O Hf O O Hf O Hf O O Hf O Hf O O Hf Hf O O Hf O O Hf O O O O Hf Hf Hf O O O O O Hf O Hf O O O O O O O O Hf Hf O O O Hf Hf Hf O O O O O O Hf Hf O O Dy Sn O O Dy O O Dy O O O Sn O O Dy O Dy O Dy O", "tags": "000101000011010100011110011110011111011001010010000110010001110111100011112121111121212121212111112212112121222211122122222112111221221212221222111111111111111111111", "positions_angstrom": [[9.522, 5.212, 6.274], [1.116, 10.161, 7.484], [8.882, 2.516, 6.267], [1.589, 10.022, 11.506], [2.77, 6.05, 5.441], [8.244, 3.306, 12.117], [8.828, 3.955, 5.49], [6.67, 3.954, 8.84], [2.35, 8.626, 5.559], [1.227, 9.735, 5.895], [0.326, 7.763, 12.221], [9.866, 5.364, 12.323], [7.623, 1.512, 6.0], [4.568, 8.375, 9.811], [9.323, 7.994, 6.214], [3.233, 4.456, 9.028], [2.025, 3.406, 5.179], [4.542, 7.228, 8.724], [2.175, 1.933, 7.23], [2.857, 0.439, 11.01], [8.285, 1.152, 10.565], [0.61, 1.837, 9.239], [2.838, 1.81, 11.788], [5.944, 7.46, 7.906], [6.15, 8.318, 6.526], [4.244, 10.19, 11.527], [9.572, 6.821, 11.751], [10.234, 8.057, 9.261], [2.836, 0.447, 9.387], [8.635, 5.38, 7.642], [1.447, 2.0, 5.772], [7.329, 9.3, 10.647], [6.047, 2.346, 10.792], [7.167, 8.593, 12.151], [9.743, 3.775, 12.538], [0.423, 3.293, 9.967], [1.71, 0.561, 5.052], [4.176, 3.17, 9.301], [5.638, 7.998, 12.182], [3.375, 7.465, 6.01], [9.518, 6.581, 5.431], [7.391, 1.99, 11.679], [7.717, 8.217, 6.106], [4.124, 5.79, 9.419], [3.365, 7.484, 7.635], [2.111, 4.739, 6.155], [1.525, 8.4, 11.352], [8.258, 4.146, 8.617], [6.875, 0.624, 7.166], [3.033, 4.495, 7.451], [9.944, 7.774, 7.72], [7.31, 9.455, 13.468], [0.328, 2.994, 11.571], [5.924, 9.937, 6.618], [8.842, 2.826, 7.865], [9.731, 9.535, 9.711], [4.935, 7.755, 5.554], [0.576, 4.932, 6.654], [10.242, 9.147, 5.525], [1.28, 8.024, 9.775], [8.293, 10.26, 9.708], [5.705, 2.702, 9.25], [5.98, 1.523, 8.158], [9.483, 6.908, 10.128], [4.38, 8.56, 11.387], [9.488, 4.096, 9.743], [8.155, 7.32, 12.291], [1.67, 0.915, 8.382], [10.326, 1.927, 5.895], [8.086, 10.448, 8.011], [1.758, 4.238, 9.71], [2.984, 7.842, 11.79], [8.042, 3.642, 19.519], [4.555, 9.433, 16.565], [1.321, 4.627, 23.824], [1.39, 5.121, 18.318], [8.326, 6.072, 22.294], [10.384, 9.426, 18.853], [1.468, 9.422, 16.426], [8.47, 10.361, 18.209], [9.99, 1.25, 17.818], [10.039, 6.453, 18.11], [6.569, 2.236, 21.818], [9.943, 7.68, 19.66], [1.315, 2.184, 23.762], [4.814, 6.257, 20.154], [3.07, 3.48, 23.401], [1.328, 6.714, 20.01], [6.571, 3.486, 23.405], [4.511, 4.613, 16.114], [4.824, 9.878, 23.821], [3.222, 7.624, 19.662], [10.068, 7.479, 21.804], [3.042, 2.47, 19.742], [8.278, 1.055, 20.112], [8.044, 8.65, 19.237], [6.503, 2.285, 19.616], [3.163, 2.711, 16.227], [6.574, 10.206, 22.008], [8.327, 9.884, 23.819], [4.802, 4.883, 18.347], [3.074, 4.95, 22.009], [5.102, 8.675, 19.406], [4.66, 10.304, 18.303], [10.071, 10.206, 21.997], [2.724, 9.369, 18.907], [3.069, 2.229, 21.813], [8.379, 6.294, 20.172], [4.824, 0.821, 22.299], [10.074, 8.733, 23.387], [1.322, 0.818, 22.286], [10.063, 2.233, 21.807], [1.56, 4.606, 16.28], [1.42, 1.759, 15.916], [6.035, 3.288, 17.851], [8.322, 2.191, 23.77], [4.824, 6.069, 22.298], [6.534, 0.653, 18.244], [3.076, 8.732, 23.391], [6.584, 7.484, 21.812], [3.078, 7.478, 21.808], [3.076, 10.202, 22.0], [4.818, 4.63, 23.829], [8.342, 9.74, 16.364], [3.172, 1.25, 17.909], [1.324, 7.436, 23.757], [4.814, 3.614, 19.963], [1.291, 0.112, 17.945], [6.583, 7.378, 19.726], [8.334, 7.44, 23.769], [6.573, 4.957, 22.015], [6.583, 6.047, 18.191], [8.322, 0.825, 22.292], [1.323, 6.064, 22.29], [3.053, 9.168, 15.345], [4.817, 2.187, 23.775], [3.025, 3.178, 14.149], [4.829, 7.437, 23.767], [8.323, 4.635, 23.826], [10.073, 4.951, 22.005], [1.487, 3.87, 19.929], [6.579, 8.734, 23.397], [10.07, 3.48, 23.397], [1.325, 9.878, 23.812], [3.073, 7.421, 14.586], [6.492, 3.343, 15.801], [8.445, 5.118, 18.204], [9.989, 0.438, 13.695], [8.11, 1.919, 15.536], [4.496, 1.544, 13.367], [1.414, 1.14, 20.016], [3.075, 3.724, 18.074], [2.906, 5.366, 14.831], [3.172, 6.332, 18.133], [6.756, 1.436, 13.04], [10.209, 3.975, 18.073], [8.333, 0.176, 14.632], [4.847, 1.859, 15.501], [10.294, 3.373, 13.971], [10.0, 2.978, 16.124], [8.263, 4.521, 16.338], [10.056, 2.524, 19.687], [3.008, 0.133, 14.019], [1.264, 1.574, 13.562], [4.721, 1.042, 20.132]]}, "notes_on_the_results": {"known_limit": "Where our DFT code holds a lanthanide's 4f shell in the core, it uses pslibrary's PAW files with an added f projector. That projector was set by agreement with VASP, so a repeat in VASP isn't wholly independent. "}, "run_times": ["melt and quench of 2 cells with the learned potential PET-MAD, 64 runs (165 atoms): 2,145 to 5,283 s each on 4 vCPUs (AMD EPYC, Intel Xeon).", "r²SCAN relaxation in our DFT code, 126 runs (165 atoms): 118 to 1,327 s each on 16 vCPUs (AMD EPYC, Intel Xeon).", "HSE06 single point in our DFT code, 4 runs (165 atoms): 868 to 1,175 s each on 16 vCPUs (AMD EPYC, Intel Xeon)."]}